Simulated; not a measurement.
{"formula": "TaFe5", "space_group": "Cmmm", "property": "optical response and colour of a metal", "method": {"name": "r²SCAN", "program": "dft", "known_error": "In our tests on 21 metals, its reflectance near 633 nm missed the measured one by 4 percentage points in the median, but by 19 to 28 in copper, TiN and AuAl₂, and in an earlier test by 38 in VN."}, "notes": ["The spectrum is that of independent particles, without local fields or spin–orbit coupling. The free electrons' damping isn't calculated, but taken as 0.1 eV. The transitions between bands are smeared by 0.1 eV, and their lifetimes, which would smooth peaks and dips, are left out.", "A reflectance is a flat surface's at normal incidence, and the colour is that of its mirror reflection in daylight. They and ε are means over polarisations. The film is free-standing and has that mean ε, and the sunlight is AM1.5G. The sphere is far smaller than the wavelength, and a value for a range is a mean over photon energy.", "These are the figures of the magnetic order that is given, and can change much with that order. The plasma energy and colour can be far off if the moments are false.", "The lowest plasmon is taken as the first energy at which ε₁ rises through zero with an ε₂ under 2, or under 5 if that zero is sharp. The strongest peak of energy loss can lie far higher. Over 8 eV ε₁ often grazes zero, so the plasmon can be many eV wide, and another zero could have counted. Its energy hasn't been tested against measurement.", "The remaining notes are on the crystal's structure and ground state.", "r²SCAN puts the magnetic metals Cr, Fe and Co too low in energy beside many of their compounds, so one that has been made can seem unstable, most of all where that element is among its competing phases.", "r²SCAN can give a metal moments that are too large, or that the real one lacks, and can choose the wrong order."], "values": {"unscreened_plasma_energy_of_free_electrons_eV": 4.57, "least_unscreened_plasma_energy_over_polarisations_eV": 3.92, "polarisation_of_plasmon_and_onset": "along c", "lowest_plasmon_eV": 16.99, "interband_onset_eV": null, "reflectance_percent": {"450 nm": 54, "550 nm": 56, "633 nm": 59, "650 nm": 59}, "permittivity_at_633_nm": {"ε1": 0.33, "ε2": 27}, "interband_ε2": {"0.5 eV": 45, "0.75 eV": 30, "1 eV": 33, "1.25 eV": 33, "1.5 eV": 30, "2 eV": 26, "3 eV": 21, "5 eV": 10}, "colour_CIELAB": {"L*": 80, "a*": 1, "b*": 1, "C*": 2}, "sunlight_absorbed_by_an_opaque_piece_percent": 41, "daylight_through_a_10_nm_film_percent": 18, "width_of_hyperbolic_range_eV": 0.0, "absorption_of_a_small_sphere_in_water_um2_per_um3": {"400 to 700 nm": 11, "700 to 1350 nm": 4.1}, "mean_interband_ε2_from_800_to_2500_nm": 33}, "structure": {"cell": {"a": 3.034, "b": 12.249, "c": 4.05}, "sites": [["Ta", "2a", 0, 0, 0], ["Fe", "2c", 0.5, 0, 0.5], ["Fe", "4i", 0, 0.3277, 0], ["Fe", "4j", 0, 0.1681, 0.5]], "relaxed_in": "r²SCAN", "starting_structure": "a calculated one from the Alexandria database"}, "ground_state": {"method": "r²SCAN", "program": "dft", "energy_above_hull_meV_per_atom": 49, "magnetic_order": "ferrimagnetic"}, "notes_on_the_results": {"notes": ["The free electrons' plasma energy is 4.57 eV (4.6 along a, 3.9 along b and 5.1 along c). The plasmon is given for light polarised along c, where the crystal conducts best. That polarisation's ε₁ first rises through zero at 1.09 eV, but with an ε₂ of 30 that is too damped to count as a plasmon. The lowest zero that is sharp, or has little loss, is the plasmon at 16.99 eV.", "For light polarised along c, the ε₂ of the transitions between bands is already over 1 at 0.3 eV, the lowest energy that is looked at, so no onset is given. A clear window, in which it stays under 1 just above the plasmon, is looked for only where the plasmon lies under 5 eV.", "At 633 nm, by axis, ε is 3.6 + 30i along a, −4.1 + 25i along b and 1.5 + 26i along c. Depending on the polarisation, it reflects 58% along a, 61% along b and 57% along c, a contrast of 4 points.", "The absorption of a small sphere of it in water has no strong, clear peak between 0.5 and 5 eV, but rises to 50 μm² per μm³ by 5 eV. The sphere's plasmon needs ε₁ near −3.5 and a small ε₂.", "From 1.75 eV to 2.20 eV, ε₁ is negative for one polarisation and positive for another, and that is the widest of several such stretches. But to count as hyperbolic it has to be larger in size than ε₂ in both, and no such range is 0.05 eV wide. Within that stretch it comes nearest at 1.88 eV, where ε is 4.8 + 33i along a, −4.2 + 29i along b and 1.6 + 28i along c.", "The remaining notes are on the crystal's structure and ground state.", "The crystal lies 49 meV per atom above another structure of this formula, one from Alexandria in space group F-43m."]}, "run_times": {"this_property": ["r²SCAN single point with independent-particle optics (6 atoms, 1,120 k-points, 560-point k-mesh for the optics, 108 bands, k·p interpolation between the k-points, spin-polarised): 3.4 min on 4 vCPUs (Intel Xeon)."]}}